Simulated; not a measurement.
{"formula": "Mn4SnSb3", "space_group": "P-6m2", "property": "relaxed structure and formation energy", "method": {"name": "r²SCAN", "program": "dft", "known_error": "On magnetic metals in our tests, it missed measured formation enthalpies by 0.08 eV per atom and volumes by 2% on average. Its competing phases and elements may have used any of our builds. Put on one zero, their energies agreed within 0.13 meV per atom in nine of ten, but about one magnetic run in fifty ended in another state."}, "notes": ["A learned potential took the relaxation's first steps, and DFT finished it. No distortion of lower symmetry was looked for, except any that an order of spins or orbitals brings, so the crystal may be unstable against one.", "The values with spin–orbit coupling rest on a further run, with no atom moved and the spins started along c. All the others leave it out.", "The hull is built from a list of measured and predicted phases of these elements, in the same method. Most of those were relaxed by a learned potential and then loosely by DFT, which in a few left the potential's cell as it was.", "In our tests the cohesive energies of 22 transition metals missed by 0.4 eV per atom on average, and a compound carries its elements' errors in proportion.", "The states at the Fermi level are averaged over about 0.1 eV.", "A label such as Mn1 counts that element's sites, in the structure's order.", "Our list of phases has no other structure of this formula, so none was compared.", "r²SCAN puts grey tin, the reference for Sn, about 0.1 eV per atom too far below white tin, the metal (against the real difference in Mehl et al., arXiv:2010.07168). So a metal's formation energy can be about 0.1 eV too high for each Sn atom, as our fit to measured intermetallics also finds, with a wide scatter. That changes its energy above the hull only where elemental Sn is a competing phase.", "r²SCAN can give a metal moments that are too large, or that the real one lacks, and can choose the wrong order.", "r²SCAN's large moments on Mn made several metals' volumes over 5% too large in our tests."], "structure": {"cell": {"a": 4.125, "c": 11.629}, "sites": [["Mn", "2g", 0, 0, 0.124], ["Mn", "2g", 0, 0, 0.3745], ["Sn", "1c", "1/3", "2/3", 0], ["Sb", "1d", "1/3", "2/3", 0.5], ["Sb", "2i", "2/3", "1/3", 0.2467]], "relaxed_in": "r²SCAN", "before_relaxation": {"source": "a calculated one, made by putting other elements into a structure from the Materials Project or the Crystallography Open Database and relaxing it with the learned potential PET-OMat", "space_group": "P-6m2", "cell": {"a": 4.116, "c": 11.036}, "sites": [["Mn", "2g", 0, 0, 0.1252], ["Mn", "2g", 0, 0, 0.3756], ["Sn", "1c", "1/3", "2/3", 0], ["Sb", "1d", "1/3", "2/3", 0.5], ["Sb", "2i", "2/3", "1/3", 0.2472]]}}, "values": {"formation_energy_eV_per_atom": -0.181, "energy_above_hull_meV_per_atom": 8, "cohesive_energy_eV_per_atom": 3.16, "band_gap_eV": 0.0, "states_at_fermi_level_per_eV_per_atom": 0.39, "unenhanced_sommerfeld_coefficient_mJ_per_K2_per_mol_of_atoms": 0.92, "density_g_per_cm3": 6.82, "volume_Å3_per_atom": 21.42, "magnetic_order": "ferromagnetic", "kind_of_order_is_decided_in_this_method": true, "net_moment_μB_per_formula_unit": 14.46, "formation_energy_with_spin_orbit_eV_per_atom": -0.18, "band_gap_with_spin_orbit_eV": 0.0, "states_at_fermi_level_with_spin_orbit_per_eV_per_atom": 0.37, "dimensions_of_bonding": 3, "is_polar": false, "nearest_neighbours_Å": {"Mn–Sb": 2.78, "Mn–Sn": 2.78}, "neighbours": {"Mn1": "3 Sb at 2.78 Å, 3 Sn at 2.78 Å and 2 Mn at 2.88 and 2.91 Å", "Mn2": "6 Sb (3 at 2.79 and 3 at 2.81 Å) and 2 Mn at 2.91 and 2.92 Å", "Sn": "6 Mn at 2.78 Å [distorted trigonal prism]", "Sb1": "6 Mn at 2.79 Å [distorted trigonal prism]", "Sb2": "6 Mn (3 at 2.78 and 3 at 2.81 Å) [distorted trigonal prism]"}, "shortest_distances_of_other_pairs_Å": {"Sn–Sb": 3.73, "Sb–Sb": 3.79}, "lowest_mixture_of_other_formulas": [{"formula": "MnSb", "space_group": "P6_3/mmc", "share_of_atoms": 0.75, "formation_energy_eV_per_atom": -0.235, "structure_is_from": "the Materials Project"}, {"formula": "Mn3Sn2", "space_group": "Pnma", "share_of_atoms": 0.208, "formation_energy_eV_per_atom": -0.062, "structure_is_from": "the Materials Project"}, {"formula": "Sn", "share_of_atoms": 0.042}], "energy_above_that_mixture_meV_per_atom": 8}, "notes_on_the_results": {"notes": ["The formation energy is relative to antiferromagnetic δ-Mn (lower in r²SCAN than its usual form), grey Sn and rhombohedral Sb."]}, "run_times": {"relaxation_and_ground_state": ["r²SCAN single point, 15 runs (spin-polarised): from 11 s (8 atoms, 108 k-points) to 37 s (8 atoms, 720 k-points) on 4 vCPUs (AMD EPYC), summing to 5.5 min.", "r²SCAN single point, 8 runs (16 atoms, spin-polarised, light settings): from 11 s (150 k-points) to 17 s (200 k-points) on 16 vCPUs (AMD EPYC), summing to 1.9 min.", "r²SCAN relaxation, 3 runs (8 atoms, 324 k-points, spin-polarised, 5 steps): 12 to 17 s each on 16 vCPUs (AMD EPYC), summing to 45 s.", "r²SCAN single point with band energies (8 atoms, 720 k-points, bands at 128 k-points, spin-polarised): 23 s on 16 vCPUs (AMD EPYC).", "r²SCAN single point with density of states (8 atoms, 147 k-points, 1,176-point k-mesh for the density of states, spin-polarised): 19 s on 16 vCPUs (AMD EPYC).", "r²SCAN+SOC single point with density of states (8 atoms, 147 k-points, 1,176-point k-mesh for the density of states): 32 s on 16 vCPUs (AMD EPYC).", "Together these used 84 vCPU-minutes."]}}